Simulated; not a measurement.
{"formula": "KNiUS4", "space_group": "P2_1/m", "property": "Bader charges", "method": {"name": "r²SCAN, with Bader's analysis of the density", "program": "our DFT code", "known_error": "In our tests on over 100 crystals, our DFT code's and VASP's mean charges of an element differed by 0.01 e in the median, and by about 0.3 e at most, in perchlorates, where our DFT code's match a calculation with all the electrons."}, "notes": ["Sites are numbered by element in the order of the structure's list, and are given only where an element's atoms differ by 0.05 e or more.", "A Bader charge is not an oxidation state: in a salt it's usually smaller, and in an alloy it also counts how the atoms share the space.", "Our own script averages the atoms' charges, and gives any maximum of the density on a bond between two like atoms of a non-metal or metalloid to those atoms.", "Electrons between the atoms, as in an electride, count as an atom's unless the density has a maximum there.", "The values leave out spin–orbit coupling.", "The remaining notes are on the crystal's structure and ground state.", "A partly filled 5f shell has several states in r²SCAN, and a calculation can end in one that is up to 0.1 eV per atom above the lowest, with another gap and another ranking of the magnetic orders.", "The ground state's moments on uranium are the spins alone, without the orbital moments that spin–orbit coupling brings. The real moments on uranium, and their order, may be quite different, or they may vanish.", "r²SCAN puts the filled 5f levels of uranium too high and the empty ones too low, which can close a gap.", "r²SCAN can give a metal moments that are too large, or that the real one lacks, and can choose the wrong order."], "caution": "The crystal's structure or ground state is in some doubt; see the notes after the results.", "structure": {"cell": {"a": 6.579, "b": 5.832, "c": 8.732, "beta": 107.47}, "sites": [["K", "2e", 0.2389, 0.25, 0.4419], ["Ni", "2e", 0.7263, 0.25, 0.821], ["U", "2e", 0.2408, 0.25, 0.9433], ["S", "2e", 0.9195, 0.25, 0.0753], ["S", "2e", 0.9423, 0.25, 0.6713], ["S", "4f", 0.482, 0.5084, 0.7926]], "relaxed_in": "r²SCAN", "starting_structure": "a calculated one from the Alexandria database"}, "values": {"mean_charges_e": {"K": 0.84, "Ni": 0.61, "U": 2.13, "S": -0.9}, "charges_of_unlike_sites_e": {"S1": -0.96, "S2": -0.98, "S3": -0.82}, "mean_basin_volumes_Å3": {"K": 21.1, "Ni": 11.9, "U": 18.6, "S": 27.1}}, "ground_state": {"method": "r²SCAN", "program": "our DFT code", "energy_above_hull_meV_per_atom": 82, "magnetic_order": "antiferromagnetic"}, "notes_on_the_results": {"notes": ["The remaining notes are on the crystal's structure and ground state.", "The ground state's bands, in r²SCAN, touch or overlap only slightly, and that functional can close a real gap."]}, "run_times": {"this_property": ["Our DFT code, r²SCAN single point with Bader charges (14 atoms, 288 k-points, spin-polarised): 4.8 min on 16 vCPUs (Intel Xeon)."]}}